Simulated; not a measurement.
{"formula": "C12H8Br2MnN4", "space_group": "Pnnm", "property": "relaxed structure and formation energy", "method": {"name": "r²SCAN+rVV10", "program": "dft", "known_error": "On molecular and organic crystals with hydrogen in our tests, none with a Hubbard U, it put 14 formation energies 0.1 eV per atom below their measured enthalpies, and made volumes 5% too small, on average. Its competing phases and elements may have used one too. Put on one zero, their energies agreed within 0.13 meV per atom in nine of ten, but about one magnetic run in fifty ended in another state."}, "notes": ["The hull is built from a list of measured and predicted phases of these elements, in the same method. Most of those were relaxed by a learned potential and then loosely by DFT, which in a few left the potential's cell as it was.", "In our tests the cohesive energies of 22 transition metals missed by 0.4 eV per atom on average, and a compound carries its elements' errors in proportion.", "The formation energy leaves out zero-point energy, which matters with so much hydrogen.", "An organic compound can lie far above the hull and still keep, since its bonds change only over high barriers.", "The groups are judged by their atoms' distances, and leave out bonds to metals.", "A label such as C1 counts that element's sites, in the structure's order.", "Our list of phases has no other structure of this formula, so none was compared.", "Its gap is called direct or indirect in the zone of the magnetic cell, which is twice as large as the crystal's primitive cell and folds its bands.", "Without a U, the gap in r²SCAN+rVV10 of a compound with moments on an open d shell can be several times too narrow.", "r²SCAN+rVV10 can choose the wrong magnetic order, or give one to a crystal that really has none."], "structure": {"cell": {"a": 7.034, "b": 27.016, "c": 3.757}, "sites": [["Mn", "2a", 0, 0, 0], ["C", "4g", -0.0037, 0.2032, 0], ["C", "4g", 0.0423, 0.1147, 0], ["C", "4g", 0.1221, 0.162, 0], ["C", "4g", 0.3201, 0.1669, 0], ["C", "4g", 0.3371, 0.0783, 0], ["C", "4g", 0.4273, 0.1239, 0], ["N", "4g", 0.1151, 0.7653, 0], ["N", "4g", 0.1474, 0.0737, 0], ["H", "4g", 0.1103, 0.8904, 0], ["H", "4g", 0.3848, 0.2031, 0], ["H", "4g", 0.418, 0.0442, 0], ["H", "4g", 0.4191, 0.8746, 0], ["Br", "4g", 0.2604, 0.4669, 0]], "relaxed_in": "r²SCAN+rVV10", "before_relaxation": {"source": "a measured one from the Crystallography Open Database", "space_group": "Pnnm", "cell": {"a": 7.222, "b": 27.305, "c": 3.83}, "sites": [["Mn", "2a", 0, 0, 0], ["C", "4g", 0.0165, 0.2012, 0], ["C", "4g", 0.0522, 0.1122, 0], ["C", "4g", 0.1323, 0.1582, 0], ["C", "4g", 0.3209, 0.1636, 0], ["C", "4g", 0.3426, 0.0762, 0], ["C", "4g", 0.4288, 0.122, 0], ["N", "4g", 0.0769, 0.7649, 0], ["N", "4g", 0.158, 0.0722, 0], ["H", "4g", 0.0868, 0.8911, 0], ["H", "4g", 0.3761, 0.1974, 0], ["H", "4g", 0.4183, 0.0455, 0], ["H", "4g", 0.4314, 0.8749, 0], ["Br", "4g", 0.2712, 0.4665, 0]]}}, "values": {"formation_energy_eV_per_atom": -0.045, "energy_above_hull_meV_per_atom": 280, "cohesive_energy_eV_per_atom": 5.11, "band_gap_eV": 1.66, "gap_is_direct": false, "least_direct_gap_eV": 1.7, "density_g_per_cm3": 1.97, "volume_Å3_per_atom": 13.22, "magnetic_order": "antiferromagnetic", "kind_of_order_is_decided_in_this_method": true, "net_moment_μB_per_formula_unit": 0.0, "covalent_groups_of_non_metals_per_formula_unit": {"C6H4N2": 2}, "dimensions_of_bonding": 1, "is_polar": false, "nearest_neighbours_Å": {"C–H": 1.08, "C–N": 1.16, "C–C": 1.38, "Mn–N": 2.25, "Mn–Br": 2.68}, "neighbours": {"Mn": "2 N at 2.25 Å (180° apart) and 4 Br at 2.68 Å [MnN₂Br₄ octahedron]", "C1": "1 N at 1.16 Å and 1 C at 1.42 Å (N–C–C 176°)", "C2 and C5": "1 H at 1.08 Å, 1 N at 1.33 to 1.34 Å and 1 C at 1.39 Å (N–C–C 122 to 123°)", "C3": "3 C (1 at 1.39, 1 at 1.40 and 1 at 1.42 Å)", "C4 and C6": "1 H at 1.08 Å and 2 C at 1.38 to 1.40 Å (C–C–C 118 to 120°)", "N1": "1 C at 1.16 Å", "N2": "2 C at 1.33 and 1.34 Å (118° apart) and 1 Mn at 2.25 Å", "H1, H2, H3 and H4": "1 C at 1.08 Å", "Br": "2 Mn at 2.68 Å (89° apart)"}, "shortest_distances_of_other_pairs_Å": {"Mn–Mn": 3.76}, "lowest_mixture_of_other_formulas": [{"formula": "Mn(NH3)2Br2", "space_group": "C2/m", "share_of_atoms": 0.407, "formation_energy_eV_per_atom": -0.691, "structure_is_by_analogy": true}, {"formula": "C", "share_of_atoms": 0.407}, {"formula": "C3H6N6", "space_group": "P2_1/c", "share_of_atoms": 0.185, "formation_energy_eV_per_atom": -0.23}], "energy_above_that_mixture_meV_per_atom": 280}, "measured": ["Measured at 298 K: a = 7.222 Å, b = 27.305 Å and c = 3.830 Å (Heine et al., CrystEngComm, 2018; COD 7231802). The relaxed volume is 5.5% smaller. In the measured cell, the relaxed fractional coordinates put every atom within 0.28 Å of its measured place."], "notes_on_the_results": {"notes": ["DFT reaches this structure both by itself and after a learned potential has taken the relaxation's first steps. No distortion of lower symmetry was looked for, except any that an order of spins or orbitals brings, so the crystal may be unstable against one.", "Its volume ends 5% smaller than in the measured structure from which it began. The calculation leaves out thermal and zero-point expansion.", "Through its 2 N and 4 Br, Mn shares edges with 2 Mn. That count leaves out C.", "The strongest bonds, judged by their lengths, form chains, and the shortest contact between those is H–H at 2.21 Å. Between atoms other than H it is C–N at 3.29 Å.", "The formation energy is relative to antiferromagnetic δ-Mn (lower in r²SCAN+rVV10 than its usual form), graphite, N₂ molecules, H₂ molecules and solid Br₂."]}, "run_times": {"relaxation_and_ground_state": ["The learned potential PET-OMat, first guess at the structure, which DFT may not use (54 atoms): 19 s on 4 vCPUs (AMD EPYC).", "r²SCAN+rVV10 single point, 11 runs (spin-polarised): from 12 s (54 atoms, 18 k-points, light settings) to 40 s (108 atoms, 18 k-points, light settings) on 16 vCPUs (AMD EPYC), summing to 4.1 min.", "r²SCAN+rVV10 relaxation, 8 runs (spin-polarised): from 20 s (54 atoms, 18 k-points, 2 steps) to 89 s (108 atoms, 40 k-points, 2 steps) on 16 vCPUs (AMD EPYC), summing to 6.3 min.", "r²SCAN+rVV10 single point with band energies, 3 runs (108 atoms, 40 k-points, spin-polarised): from 2.2 min (bands at 20 k-points) to 3.2 min (bands at 30 k-points) on 16 vCPUs (AMD EPYC), summing to 8.4 min.", "Together these used 5.0 vCPU-hours."]}}